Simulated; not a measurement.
{"material": "amorphous SiO₂/largely crystalline HfO₂ with an oxide layer of 50% Ge and 50% Sr", "family": "dipole layers between amorphous silica and largely crystalline hafnia", "design": {"dopant": "Ge", "codopant": "Sr", "share": 50}, "added_cations_1e14_per_cm2": {"Ge": 3.63, "Sr": 3.63}, "method": "Learned potentials made this structure. NEP89 quenched the two films, and PET-MAD relaxed them, and then, with every mass set to 25 u, melted the middle of the stack at 5000 K, held it at 3200 K for 4.5 ps, cooled it to 1400 K in 9 ps and then to 100 K, and relaxed it. r²SCAN at 500 eV (PAW, Γ point, dipole correction) then relaxed it for up to 12 steps, towards 0.12 eV/Å. Atoms tagged 0 stayed where the potentials put them, and those tagged 2 moved as one body. The undoped stacks' and crystalline oxides' values were calculated beforehand in the DFT code, with the same PAW files. A threshold shift is the vacuum step of a blank, which is the same stack with a layer of HfO₂, less this stack's.", "check_against_measurements": "This method missed its check: for six elements, differences between mean shifts were 0.32 V off, where 0.25 was allowed and predicting no change gives 0.44. That supports a large change's direction, and not its size. The other quantities are unchecked. No measured shift was compared for Ge. Measured with Sr alone, in other stacks: the most negative of five caps of unknown dose (Kirsch et al., Applied Physics Letters, 2008), whose shifts were 0.25 to 0.6 V in size (Sivasubramani et al., VLSI Symposium 2007).", "limits": "There is no silicon channel, gate metal or fixed charge, and the layer was put at the interface by hand. The potentials have no explicit long-range electrostatics. PET-MAD's energies favour large dipoles more than r²SCAN's do, so it probably exaggerates differences between layers. The slab's free faces can set its gap. The melt's height is fixed by an assumed volume for each oxide, which the added thickness mostly repeats.", "note": "This is one small glass. Its step scatters from glass to glass by 0.6 to 1.2 V, depending on the layer, so only the mean of many is a prediction. A state's shares are as the DFT code divides it among the atoms, and another division would give other shares.", "zero_of_the_shifts": "The blank only adds HfO₂ to HfO₂, which should shift nothing, yet its vacuum step lies 0.26 ± 0.05 V from that of the stack with no layer, for an unknown cause. So the zero of these shifts is unsure by about that much, and those from the blank were mostly more negative than the measured ones.", "threshold_shift_of_all_cells_V": {"mean": -0.64, "standard_error": 0.074, "cells": 128, "mean_from_the_stack_with_no_layer": -0.375}, "r2SCAN": {"vacuum_step_hafnia_less_silica_eV": -1.956, "slab_gap_eV": 3.463, "highest_filled_state_shares": {"O": 0.95, "Si": 0.0, "Hf": 0.0, "Ge": 0.03, "Sr": 0.01}, "lowest_empty_state_shares": {"O": 0.46, "Si": 0.01, "Hf": 0.47, "Ge": 0.05, "Sr": 0.01}, "threshold_shift_V": -0.047, "largest_force_left_eV_per_angstrom": 0.301, "dopants": {"Ge": {"effective_coordination_number": 4.02, "oxygen_bond_angstrom": 1.772, "share_of_its_oxygens_on_Si": 0.2, "share_of_its_oxygens_on_Hf": 0.53}, "Sr": {"effective_coordination_number": 5.01, "oxygen_bond_angstrom": 2.514, "share_of_its_oxygens_on_Si": 0.32, "share_of_its_oxygens_on_Hf": 0.47}}, "Si_O_Si_bridges": 45, "oxygens_on_one_Si": 6, "O_O_bonds": 0}, "structure_from_the_learned_potentials": {"cell_angstrom": [10.5, 10.5, 30.0], "elements": "O O Si O Si Si Si O O O O Si O O O O O O O Si O Si O Si O Si Si O O Si O Si O O O O O Si O O Si O Si Si O O Si O O O O Si Si O O O Si O Si O O O O O O O O Si O Si Si O Hf O O Hf O Hf O O Hf O Hf O O O O O Hf Hf O O Hf O O O O Hf O O Hf O O O O O O O Hf Hf O O O O Hf O Hf O Hf Hf O O Hf Hf Hf O O Hf O O Hf O Hf O O O O Hf O Hf O O O O O O Ge Sr Ge O O O O Ge O O Sr O Ge Sr O O Sr O", "tags": "01110001101101101001010101101101101111000100010111111011000110001001110122111111122221211221121121211211112212212122222112221121222221112211212111111111111111111111", "positions_angstrom": [[1.367, 3.552, 9.36], [1.009, 3.772, 11.881], [6.92, 4.824, 9.858], [5.744, 8.365, 16.673], [2.68, 0.043, 7.565], [1.785, 3.06, 7.864], [7.221, 2.867, 6.249], [4.525, 8.829, 13.615], [9.231, 9.81, 11.398], [1.906, 1.447, 7.797], [6.595, 9.808, 12.058], [4.267, 7.643, 12.537], [5.672, 4.278, 8.952], [3.578, 3.563, 18.662], [5.642, 6.846, 12.771], [3.459, 10.0, 8.911], [4.386, 4.101, 13.238], [0.466, 3.497, 6.939], [2.461, 7.602, 8.891], [3.202, 3.441, 14.134], [6.526, 1.433, 5.848], [1.328, 7.314, 13.282], [8.234, 2.994, 7.601], [7.703, 10.179, 10.886], [9.153, 5.465, 6.871], [6.852, 6.595, 13.875], [8.214, 3.822, 13.987], [6.089, 9.77, 7.082], [7.845, 3.367, 15.47], [5.44, 10.107, 13.22], [8.081, 5.749, 9.189], [0.356, 9.543, 11.262], [2.78, 2.007, 10.946], [5.876, 3.805, 6.462], [2.62, 2.038, 13.559], [0.727, 8.226, 12.085], [5.924, 5.283, 11.083], [2.132, 3.474, 10.766], [10.291, 7.312, 8.184], [7.688, 7.738, 7.659], [4.943, 3.433, 7.772], [9.868, 3.775, 14.002], [8.811, 6.591, 7.992], [9.366, 3.856, 6.719], [3.839, 0.305, 6.417], [3.941, 8.255, 11.046], [5.399, 0.698, 6.814], [3.426, 4.464, 10.863], [1.197, 7.926, 14.742], [5.594, 2.771, 11.415], [2.901, 6.89, 12.992], [0.629, 4.473, 13.282], [7.216, 2.59, 11.447], [5.242, 8.067, 8.872], [7.695, 1.26, 10.749], [1.889, 4.361, 14.306], [3.756, 8.474, 9.443], [8.5, 3.417, 5.329], [6.584, 8.789, 8.249], [4.283, 0.487, 12.454], [0.36, 6.022, 13.086], [1.533, 9.385, 7.268], [3.312, 3.668, 7.562], [7.314, 9.8, 9.298], [6.155, 0.091, 14.634], [0.505, 9.265, 9.661], [5.182, 1.82, 8.004], [2.773, 1.047, 12.251], [7.724, 2.653, 12.969], [4.836, 4.198, 11.643], [1.046, 8.33, 8.447], [1.444, 0.119, 11.929], [8.327, 9.592, 23.136], [4.829, 0.528, 24.664], [10.069, 1.192, 18.8], [1.24, 10.456, 19.178], [3.203, 10.365, 15.42], [4.809, 5.391, 19.354], [8.35, 9.342, 20.988], [5.435, 0.659, 17.382], [9.971, 2.605, 20.413], [10.074, 5.46, 22.855], [1.323, 4.341, 23.14], [3.077, 0.204, 22.852], [3.075, 5.452, 22.846], [0.165, 0.696, 15.197], [10.077, 0.21, 22.844], [7.764, 7.832, 14.248], [1.129, 5.339, 19.245], [6.577, 6.928, 24.237], [1.325, 0.526, 24.665], [4.75, 4.026, 20.982], [4.691, 10.398, 19.192], [1.322, 2.968, 24.615], [8.324, 4.036, 21.012], [7.883, 3.726, 10.529], [4.822, 2.97, 24.618], [8.264, 5.46, 19.149], [3.075, 2.926, 22.658], [7.986, 10.258, 16.958], [6.572, 2.834, 20.613], [8.324, 5.78, 24.671], [9.863, 3.954, 18.927], [1.238, 6.762, 20.825], [1.348, 9.298, 20.904], [1.293, 9.789, 17.266], [10.076, 8.183, 22.658], [6.576, 8.181, 22.654], [6.531, 8.011, 20.588], [10.077, 6.93, 24.243], [4.826, 5.779, 24.66], [4.789, 9.332, 21.02], [10.077, 2.934, 22.657], [8.075, 1.536, 20.228], [3.077, 6.925, 24.233], [3.076, 8.178, 22.65], [10.078, 1.676, 24.238], [6.578, 0.209, 22.847], [6.577, 1.674, 24.242], [3.056, 2.524, 20.496], [1.215, 1.549, 20.706], [8.327, 0.527, 24.664], [1.326, 9.592, 23.136], [3.076, 1.675, 24.243], [10.027, 7.867, 20.58], [4.796, 6.8, 20.862], [8.326, 8.222, 24.61], [3.022, 7.81, 20.568], [4.825, 8.22, 24.608], [8.328, 2.968, 24.612], [4.826, 4.337, 23.14], [6.577, 5.456, 22.848], [8.326, 4.344, 23.142], [2.973, 6.241, 19.134], [2.988, 1.021, 19.11], [8.268, 6.789, 20.731], [1.328, 8.22, 24.609], [4.828, 9.591, 23.136], [5.026, 1.53, 20.418], [8.422, 10.353, 19.059], [1.328, 5.779, 24.666], [7.703, 5.246, 13.422], [6.571, 2.93, 22.661], [1.424, 4.015, 20.769], [1.741, 2.007, 16.934], [6.589, 4.014, 18.985], [1.7, 0.43, 15.94], [9.561, 8.951, 15.328], [6.318, 6.618, 16.807], [6.567, 9.462, 19.15], [4.926, 5.63, 17.334], [9.985, 9.136, 19.026], [3.745, 3.363, 15.692], [6.326, 10.038, 16.337], [6.005, 6.054, 15.166], [7.932, 6.012, 17.189], [5.922, 3.255, 16.691], [10.045, 6.5, 18.962], [2.665, 3.459, 17.123], [9.929, 2.677, 16.505], [6.448, 6.663, 19.044], [1.498, 4.714, 17.291], [3.104, 8.12, 16.278], [3.259, 8.962, 18.922]]}, "structure_after_r2SCAN": {"cell_angstrom": [10.5, 10.5, 30.0], "elements": "O O Si O Si Si Si O O O O Si O O O O O O O Si O Si O Si O Si Si O O Si O Si O O O O O Si O O Si O Si Si O O Si O O O O Si Si O O O Si O Si O O O O O O O O Si O Si Si O Hf O O Hf O Hf O O Hf O Hf O O O O O Hf Hf O O Hf O O O O Hf O O Hf O O O O O O O Hf Hf O O O O Hf O Hf O Hf Hf O O Hf Hf Hf O O Hf O O Hf O Hf O O O O Hf O Hf O O O O O O Ge Sr Ge O O O O Ge O O Sr O Ge Sr O O Sr O", "tags": "01110001101101101001010101101101101111000100010111111011000110001001110122111111122221211221121121211211112212212122222112221121222221112211212111111111111111111111", "positions_angstrom": [[1.367, 3.552, 9.36], [0.874, 3.818, 11.821], [6.873, 4.899, 9.862], [5.235, 8.464, 16.521], [2.68, 0.043, 7.565], [1.785, 3.06, 7.864], [7.221, 2.867, 6.249], [4.458, 8.882, 13.548], [9.168, 10.19, 11.266], [1.906, 1.447, 7.797], [6.561, 9.871, 12.044], [3.953, 7.715, 12.566], [5.672, 4.278, 8.952], [2.985, 3.667, 18.6], [5.111, 6.627, 12.839], [3.459, 10.0, 8.911], [4.184, 4.209, 13.278], [0.466, 3.497, 6.939], [2.461, 7.602, 8.891], [2.958, 3.542, 14.094], [6.526, 1.433, 5.848], [0.911, 7.437, 13.294], [8.234, 2.994, 7.601], [7.592, 10.331, 10.825], [9.153, 5.465, 6.871], [6.427, 6.492, 13.864], [7.971, 3.791, 13.896], [6.089, 9.77, 7.082], [7.586, 3.364, 15.377], [5.339, 10.159, 13.125], [8.081, 5.749, 9.189], [0.246, 9.716, 11.209], [2.794, 2.173, 10.959], [5.876, 3.805, 6.462], [2.494, 2.091, 13.539], [0.309, 8.465, 12.211], [5.84, 5.488, 10.983], [2.086, 3.603, 10.776], [10.291, 7.312, 8.184], [7.688, 7.738, 7.659], [4.943, 3.433, 7.772], [9.613, 3.882, 13.882], [8.811, 6.591, 7.992], [9.366, 3.856, 6.719], [3.839, 0.305, 6.417], [3.817, 8.284, 11.046], [5.399, 0.698, 6.814], [3.294, 4.694, 10.92], [0.629, 7.874, 14.796], [5.424, 3.025, 11.467], [2.516, 7.169, 13.059], [0.389, 4.556, 13.168], [7.005, 2.678, 11.424], [5.242, 8.067, 8.872], [7.266, 1.371, 10.574], [1.631, 4.459, 14.216], [3.756, 8.474, 9.443], [8.5, 3.417, 5.329], [6.584, 8.789, 8.249], [4.209, 0.554, 12.367], [0.1, 6.091, 12.884], [1.533, 9.385, 7.268], [3.312, 3.668, 7.562], [7.314, 9.8, 9.298], [5.918, 0.203, 14.573], [0.505, 9.265, 9.661], [5.182, 1.82, 8.004], [2.714, 1.15, 12.201], [7.578, 2.551, 12.922], [4.726, 4.479, 11.698], [1.046, 8.33, 8.447], [1.42, 0.214, 11.816], [7.665, 9.657, 23.024], [4.167, 0.593, 24.552], [9.461, 1.287, 18.698], [0.618, 10.537, 19.06], [2.7, 10.219, 15.293], [4.168, 5.498, 19.235], [7.708, 9.423, 20.884], [4.829, 0.7, 17.274], [9.341, 2.676, 20.318], [9.413, 5.525, 22.743], [0.661, 4.406, 23.028], [2.415, 0.269, 22.74], [2.414, 5.517, 22.734], [-0.248, 0.777, 14.976], [9.415, 0.274, 22.732], [7.297, 7.771, 14.166], [0.493, 5.403, 19.124], [5.915, 6.993, 24.125], [0.663, 0.591, 24.553], [4.104, 4.116, 20.887], [4.06, 10.504, 19.069], [0.66, 3.033, 24.502], [7.666, 4.122, 20.906], [7.793, 3.83, 10.634], [4.16, 3.035, 24.506], [7.65, 5.523, 19.118], [2.413, 2.991, 22.546], [7.455, 10.331, 16.906], [5.911, 2.918, 20.499], [7.662, 5.845, 24.559], [9.242, 4.036, 18.849], [0.597, 6.826, 20.719], [0.713, 9.368, 20.804], [0.687, 9.921, 17.149], [9.414, 8.248, 22.546], [5.914, 8.246, 22.542], [5.894, 8.117, 20.477], [9.415, 6.995, 24.131], [4.164, 5.844, 24.548], [4.13, 9.409, 20.903], [9.415, 2.998, 22.545], [7.433, 1.642, 20.101], [2.415, 6.99, 24.121], [2.414, 8.242, 22.537], [9.416, 1.741, 24.126], [5.916, 0.274, 22.735], [5.915, 1.739, 24.13], [2.426, 2.606, 20.398], [0.578, 1.626, 20.609], [7.666, 0.592, 24.552], [0.664, 9.656, 23.024], [2.415, 1.74, 24.13], [9.399, 7.944, 20.472], [4.156, 6.881, 20.736], [7.664, 8.287, 24.498], [2.375, 7.895, 20.454], [4.164, 8.285, 24.496], [7.666, 3.033, 24.5], [4.164, 4.402, 23.027], [5.915, 5.521, 22.736], [7.665, 4.408, 23.03], [2.316, 6.345, 19.002], [2.356, 1.116, 19.018], [7.629, 6.876, 20.658], [0.666, 8.285, 24.497], [4.166, 9.656, 23.024], [4.392, 1.608, 20.318], [7.811, 10.445, 18.966], [0.666, 5.844, 24.554], [7.277, 5.161, 13.369], [5.909, 2.995, 22.549], [0.784, 4.094, 20.657], [1.356, 2.024, 16.737], [5.922, 4.132, 18.897], [1.247, 0.439, 15.77], [9.048, 9.139, 15.094], [5.763, 6.761, 16.777], [5.942, 9.57, 19.061], [4.258, 5.89, 17.231], [9.369, 9.226, 18.932], [3.383, 3.468, 15.69], [5.808, 10.151, 16.261], [5.623, 5.968, 15.185], [7.288, 5.94, 17.155], [5.622, 3.728, 16.452], [9.41, 6.58, 18.861], [2.185, 3.511, 17.012], [9.53, 2.673, 16.475], [5.841, 6.789, 18.929], [0.914, 4.678, 17.203], [2.507, 8.059, 16.351], [2.628, 9.052, 18.806]]}, "run_times": ["melt and quench of 2 cells with the learned potential PET-MAD, 64 runs (164 atoms): 3,518 to 6,139 s each on 4 vCPUs (AMD EPYC).", "r²SCAN relaxation, 128 runs (164 atoms): 112 to 991 s each on 16 vCPUs (AMD EPYC, Intel Xeon).", "HSE06 single point, 4 runs (164 atoms): 433 to 729 s each on 16 vCPUs (AMD EPYC, Intel Xeon)."]}